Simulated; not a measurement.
{"formula": "IrCuIn2", "space_group": "Amm2", "property": "plasma frequency and Fermi velocity", "method": {"name": "r²SCAN", "program": "The DFT code and BoltzTraP2 26.3.1", "known_error": "In our tests on 28 metals, its plasma frequencies missed the measured ones by 13% in the median and were mostly too high, most of all in the magnets Fe and FeSn, at 1.7 and 2.6 times the measured."}, "notes": ["BoltzTraP2 interpolated the bands from 478 irreducible k-points. The sums over the Fermi surface are at 300 K, without spin–orbit coupling. The plasma frequency is Drude's, unscreened. All electrons are taken to have one mean free path λ, which isn't calculated. Correlations that make electrons heavier are left out."], "values": {"plasma_frequency_eV": 5.68, "rms_fermi_velocity_1e5_m_per_s": 6.85, "resistivity_times_mean_free_path_1e-16_ohm_m2": 12.1, "lowest_plasma_frequency_eV": 3.79, "highest_plasma_frequency_eV": 7.82, "resistivity_times_mean_free_path_along_best_axis_1e-16_ohm_m2": 6.97, "resistivity_times_mean_free_path_along_worst_axis_1e-16_ohm_m2": 23.3}, "structure": {"cell": {"a": 4.276, "b": 3.185, "c": 10.168}, "sites": [["Ir", "2a", 0, 0, 0], ["Cu", "2b", 0.5, 0, 0.1505], ["In", "2a", 0, 0, 0.7268], ["In", "2b", 0.5, 0, 0.4209]], "relaxed_in": "r²SCAN", "starting_structure": "a calculated one from the Alexandria database"}, "ground_state": {"method": "r²SCAN", "program": "dft", "energy_above_hull_meV_per_atom": 121, "magnetic_order": "none"}, "notes_on_the_results": {"notes": ["The plasma frequency is 7.82 eV along a, 4.62 along c and 3.79 along b, with a root mean square of 5.68. On their own k-mesh, these sums have 0.46 states per eV and atom at the Fermi level.", "The resistivity times λ is 6.97 × 10⁻¹⁶ Ω m² along a, 16.5 along c and 23.3 along b, with a harmonic mean of 12.1."]}, "run_times": {"this_property": ["r²SCAN single point with band energies, 3 runs (4 atoms, 648 k-points): from 15 s (bands at 192 k-points) to 21 s (bands at 320 k-points) on 4 vCPUs (AMD EPYC), summing to 55 s.", "BoltzTraP2, band interpolation and Boltzmann transport, 2 runs (4 atoms, 3 bands): 8 s (192 irreducible k-points) and 9 s (478 irreducible k-points) on 4 vCPUs (Intel Xeon).", "Together these used 4.8 vCPU-minutes."]}}